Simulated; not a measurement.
{"formula": "NaCu3TiSe4", "space_group": "P-43m", "property": "spin–orbit splittings at the band edges", "method": {"name": "r²SCAN with spin–orbit coupling", "program": "dft", "known_error": "In our tests on 11 semiconductors with no atom heavier than tellurium, r²SCAN's split-off energies were typically 5% under the measured ones (in Carrier and Wei, arXiv:cond-mat/0403409), while its gaps are usually too narrow, and its spin splittings have had only one test against measurement (Sakano et al., arXiv:1205.3005)."}, "notes": ["The bands, and so the gap, were made self-consistent with spin–orbit coupling, with no atom moved.", "The remaining notes are on the crystal's structure and ground state.", "r²SCAN puts Cu's and Ag's filled d levels too high, so such a compound's gap is typically 0.6 to 1.1 eV too narrow, and can close."], "structure": {"cell": {"a": 5.859}, "sites": [["Na", "1a", 0, 0, 0], ["Cu", "3c", 0, 0.5, 0.5], ["Ti", "1b", 0.5, 0.5, 0.5], ["Se", "4e", 0.2661, 0.2661, 0.2661]], "relaxed_in": "r²SCAN", "starting_structure": "a calculated one from the Materials Project"}, "values": {"r²SCAN_gap_without_the_coupling_eV": 1.57, "r²SCAN_gap_with_the_coupling_eV": 1.56, "valence_top_at": "R", "conduction_bottom_at": "X", "valence_split_off_energy_eV": 0.027, "valence_spin_splitting_meV": 0, "conduction_spin_splitting_meV": 0, "conduction_spin_splitting_coefficient_α_eV_Å": "under 0.05"}, "ground_state": {"method": "r²SCAN", "program": "dft", "energy_above_hull_meV_per_atom": 0, "magnetic_order": "none"}, "notes_on_the_results": {"notes": ["Without the coupling, the valence edge at R is a threefold level. With it, the edge there is fourfold, counting spins, and a twofold level lies 27 meV lower, which is the split-off energy.", "Without the coupling, the conduction edge isn't a threefold level that lies clear of the other bands, so it gets no split-off energy.", "Spins at the valence edge: the band's two branches lie within 1 meV of each other. At R the level is fourfold, or nearly, so no one linear coefficient describes it.", "Spins at the conduction edge: the band's two branches lie within 1 meV of each other. Near X they have no splitting that is linear in k, or one with a coefficient under 0.05 eV Å. The fit gives about 0.016, which is too small to be resolved here."]}, "run_times": {"this_property": ["r²SCAN+SOC single point with band energies (9 atoms, 54 k-points, with a search for the band edges over many further k-points): 30 s on 16 vCPUs (Intel Xeon)."]}}